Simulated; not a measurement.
{"formula": "Sn2SiS4", "space_group": "P2_1/c", "property": "Bader charges", "method": {"name": "r²SCAN+rVV10, with Bader's analysis of the density", "program": "our DFT code", "known_error": "In our tests on over 100 crystals, our DFT code's and VASP's mean charges of an element differed by 0.01 e in the median, and by about 0.3 e at most, in perchlorates, where our DFT code's match a calculation with all the electrons."}, "notes": ["A Bader charge is not an oxidation state: in a salt it's usually smaller, and in an alloy it also counts how the atoms share the space.", "Our own script averages the atoms' charges, and gives any maximum of the density on a bond between two like atoms of a non-metal or metalloid to those atoms.", "The values leave out spin–orbit coupling.", "The remaining notes are on the crystal's structure and ground state.", "The gap in r²SCAN+rVV10 is typically 20 to 30% too narrow, by our tests."], "structure": {"cell": {"a": 8.238, "b": 8.309, "c": 11.225, "beta": 117.19}, "sites": [["Sn", "4e", 0.0059, 0.2409, 0.3932], ["Sn", "4e", 0.4503, 0.1519, 0.6955], ["Si", "4e", 0.2946, 0.7152, 0.48], ["S", "4e", 0.0652, 0.6313, 0.9139], ["S", "4e", 0.2469, 0.5364, 0.599], ["S", "4e", 0.3037, 0.6199, 0.3058], ["S", "4e", 0.4516, 0.1792, 0.3961]], "relaxed_in": "r²SCAN+rVV10", "starting_structure": "a calculated one from the Materials Project"}, "values": {"mean_charges_e": {"Sn": 1.11, "Si": 2.7, "S": -1.23}, "mean_basin_volumes_Å3": {"Sn": 24.4, "Si": 5.6, "S": 29.1}}, "ground_state": {"method": "r²SCAN+rVV10", "program": "our DFT code", "energy_above_hull_meV_per_atom": 6, "magnetic_order": "none"}, "run_times": {"this_property": ["Our DFT code, r²SCAN+rVV10 single point with Bader charges (28 atoms, 60 k-points): 30 s on 16 vCPUs (AMD EPYC)."]}}